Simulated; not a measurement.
{"step": "CH2* + O* → CH* + OH*", "face": "Ru(0001)", "about": "Part of a network of reactions for the thermal atomic layer deposition of Ru on itself. The slab was cut from the crystal at rev-vdW-DF2's lattice (a = 2.711, c = 4.276 Å), and is 6.4 Å thick, with its lowest 50% of atoms held. In rev-vdW-DF2's tests of this slab with Cl, CO and an adatom, a finer k-mesh than the energies' moved an energy of adsorption by up to 0.01 eV (0.5%), a wider cell (where the site was the same) by 0.01 eV (0.6%), and more held layers by 0.07 eV (3.3%), where the percentages are of those energies' mean size.", "method": "Plane-wave PAW DFT in our DFT code. rev-vdW-DF2 made the structures and vibrations, from starts that learned potentials proposed, and r²SCAN+rVV10, optB88-vdW and RPBE are single points on those structures. optB88-vdW is close kin to rev-vdW-DF2, so their agreement shows little, and RPBE has no dispersion, so it binds large fragments too weakly. A star marks what is adsorbed. Each fragment is alone in its cell on a clean face, where a film that grows is crowded and rough. Energies are electronic, with no zero-point energy unless they say so. The slab is Ru64, with its lowest 32 atoms held, in a cell of 1.02 nm² by 22.5 Å, with a dipole correction. Its k-mesh is 2×2 shifted for structures and 3×3 shifted for energies, which are extrapolated from a Gaussian smearing of 0.2 eV. Each energy had a search for lower electronic states. rev-vdW-DF2's also tested for a magnet, and the other methods have spin only where it found one. Wavenumbers are with the slab held still, so by the reduced mass the stretch of a bond to one of its atoms is too low, by up to about half where that atom is much the lighter. Reactants and products are each at their lowest found, and apart, from runs that aren't among those timed here. Atoms count as bonded within 1.22 times the sum of their covalent radii plus 0.1 Å, and hollows of different stacking aren't told apart.", "search": "The learned potential PET-MAD began 18 scans and 40 guesses with the bonds half made, and refined the lowest, which it also tried at 24 other places. Another learned potential climbed from 32 copies of the lowest tops. DFT tried 2 of the lowest paths, and a lower one may exist. Moves between sites and conformers are taken to be faster than the step. One calculator jumped between all these structures, which is the likely cause of any warning on its trajectory's energy.", "known_errors": ["Against 15 barriers of small molecules on Ru, Rh, Ir and NiAl, derived from measurements (three are those of functionals that match molecular beams, one of them RPBE), the mean absolute error was 0.41 eV (46% of the mean size) in rev-vdW-DF2, 0.50 (55%) in r²SCAN+rVV10, 0.35 (39%) in optB88-vdW and 0.16 (18%) in RPBE. On average rev-vdW-DF2 put the 7 from the gas 0.56 eV (77%) too low, the 5 splittings on the surface 0.29 eV (31%) too low and the 3 recombinations 0.28 eV (22%) too high. In rev-vdW-DF2, 29 differences between them of over 0.2 eV (0.87 on average) were 58% off, and 86% had the right sign. So rev-vdW-DF2 missed our pass mark (0.2 eV and 25%, with differences under 50% off and 85% right in sign). RPBE met it. Trends between faces are barely tested. No measured case had a halogen, a precursor or a large ligand, or was on Mo or a silicide.", "A random 162 steps were searched again on PET-MAD alone, about three times as hard and from another seed. In rev-vdW-DF2 its top was over 0.1 eV lower (about 14% of a typical barrier) in 24, and that much higher in 11. Only 10 of the lower ones were converged saddles that lead to the products, and those were at most 0.5 eV lower.", "As a test of the program alone, VASP made r²SCAN+rVV10 single points on the same structures for 1099 steps of smaller fragments without spin. Its barriers differed from our DFT code's by a mean 0.004 eV (0.6% of their mean size), and by at most 0.03."], "outcome": "The top is a saddle that was converged on DFT's forces, with a negative curvature along its mode. DFT relaxations from its two sides gave the structures before and after it. Those could stop at 0.05 eV/Å, so either may be a shelf and no true minimum.", "top_above_the_reactants_eV": {"rev-vdW-DF2": 1.29, "r²SCAN+rVV10": 1.4, "optB88-vdW": 1.33, "RPBE": 1.29, "range": "0.11 eV, 8% of their mean size (0.11 eV without RPBE)"}, "reaction_energy_eV": {"rev-vdW-DF2": 0.14, "r²SCAN+rVV10": 0.15, "optB88-vdW": 0.12, "RPBE": 0.12, "range": "0.03 eV, 23% of their mean size (0.03 eV without RPBE)", "signs": "agree"}, "rates": {"about": "By transition-state theory, at kT/h over the highest in free energy of the top and the two sides, with no tunnelling, diffusion or count of equivalent paths. Where two fragments meet, a constant is per site, and is to be multiplied by both coverages. The adsorbate's atoms vibrate harmonically on a rigid slab, with imaginary modes and those under 50 cm⁻¹ raised to that, which understates the entropy of what is loosely bound.", "°C": [200, 300, 400], "forward": {"rev-vdW-DF2_zero_point_change_to_the_top_eV": -0.11, "rev-vdW-DF2_prefactor_over_the_top_at_300_°C_per_s": "1.2e+13", "log10_rate_constant_per_s": {"rev-vdW-DF2": [0.4, 2.7, 4.3], "r²SCAN+rVV10": [-0.8, 1.7, 3.5], "optB88-vdW": [0.0, 2.3, 4.0], "RPBE": [0.5, 2.7, 4.3], "range": [1.3, 1.0, 0.8], "range_without_RPBE": [1.2, 1.0, 0.8]}}, "backward": {"rev-vdW-DF2_zero_point_change_to_the_top_eV": -0.14, "rev-vdW-DF2_prefactor_over_the_top_at_300_°C_per_s": "5.5e+12", "log10_rate_constant_per_s": {"rev-vdW-DF2": [1.9, 3.8, 5.2], "r²SCAN+rVV10": [0.9, 3.0, 4.5], "optB88-vdW": [1.3, 3.3, 4.7], "RPBE": [1.8, 3.8, 5.1], "range": [1.0, 0.8, 0.7], "range_without_RPBE": [1.0, 0.8, 0.7]}}}, "in_rev-vdW-DF2": {"apart": {"CH2*": "C to 3 Ru; H to 1 Ru", "O*": "O to 3 Ru", "CH*": "C to 3 Ru", "OH*": "O to 3 Ru"}, "along_the_path": {"before": {"eV_against_the_top_on_the_structures_mesh": -0.95, "parting_C1–H3_Å": 1.19, "forming_H3–O4_Å": 2.45, "bonded": "C to 3 Ru; H to 1 Ru; O to 3 Ru"}, "top": {"eV_against_the_top_on_the_structures_mesh": 0.0, "parting_C1–H3_Å": 1.53, "forming_H3–O4_Å": 1.33, "bonded": "C to 3 Ru; H to 1 Ru; O to 3 Ru"}, "after": {"eV_against_the_top_on_the_structures_mesh": -1.1, "parting_C1–H3_Å": 4.39, "forming_H3–O4_Å": 0.97, "bonded": "C to 3 Ru; O to 3 Ru"}}, "at_the_top": {"bonds_to_the_slab_Å": {"C1–Ru(s)": [2.04, 2.06, 2.09], "H3–Ru(s)": [1.82], "O4–Ru(s)": [2.03, 2.12, 2.17]}, "own_bonds_Å": {"C1–H2": 1.1}, "bader_charge_e": -1.12, "bader_charges_e": {"C1": -0.65, "H2": 0.09, "H3": 0.34, "O4": -0.9}, "work_function_eV": {"clean": 5.3, "with_it": 5.14}, "d_band_centre_of_the_bonded_atoms_when_clean_eV": -1.46, "largest_move_of_a_slab_atom_Å": 0.13, "wavenumbers_cm-1": "1510i 228 293 394 403 447 527 545 700 769 1504 2950", "structure_Å": "C1 0.00 0.00 1.34; H2 -0.15 -0.23 2.41; H3 0.65 1.34 1.69; O4 1.45 2.37 1.41; Ru(s) -1.44 -0.75 0.08; Ru(s) 1.39 -0.80 0.08; Ru(s) -0.08 1.65 0.05; Ru(s) 2.76 1.60 0.06; Ru(s) 1.31 3.99 0.07"}}, "run_times": ["a search for a fragment's poses with the learned potential PET-MAD (67 atoms): 78 s on 16 vCPUs (AMD EPYC).", "a search for a step's saddles with the learned potential PET-MAD (68 atoms): 698 s on 16 vCPUs (AMD EPYC).", "rev-vdW-DF2 search for a saddle and its ends in our DFT code, with the learned potential PET-MAD choosing the steps (68 atoms): 385 s on 16 vCPUs (AMD EPYC).", "rev-vdW-DF2 relaxation of a slab in our DFT code (64 atoms): 29 s on 16 vCPUs (AMD EPYC).", "rev-vdW-DF2 single point on a slab in our DFT code, with a search for lower electronic states, 3 runs (64 to 68 atoms): 16 to 310 s each on 16 vCPUs (AMD EPYC).", "r²SCAN+rVV10 single point on a slab in our DFT code, with a search for lower electronic states, 2 runs (64 to 68 atoms): 130 to 136 s each on 16 vCPUs (AMD EPYC).", "optB88-vdW single point on a slab in our DFT code, with a search for lower electronic states, 2 runs (64 to 68 atoms): 32 to 42 s each on 16 vCPUs (AMD EPYC).", "RPBE single point on a slab in our DFT code, with a search for lower electronic states, 2 runs (64 to 68 atoms): 24 to 38 s each on 16 vCPUs (AMD EPYC).", "searches for saddles and their ends with a learned potential, and not DFT (68 atoms): 17 s on one shared H100.", "rev-vdW-DF2 force constants of an adsorbate by finite differences in our DFT code (68 atoms): 291 s on 16 vCPUs (AMD EPYC)."]}